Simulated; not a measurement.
{"formula": "Rb4As2O7", "space_group": "C2", "property": "spin–orbit splittings at the band edges", "method": {"name": "r²SCAN with spin–orbit coupling", "program": "dft", "known_error": "In our tests on 11 semiconductors with no atom heavier than tellurium, r²SCAN's split-off energies were typically 5% under the measured ones (in Carrier and Wei, arXiv:cond-mat/0403409), while its gaps are usually too narrow, and its spin splittings have had only one test against measurement (Sakano et al., arXiv:1205.3005)."}, "notes": ["The bands, and so the gap, were made self-consistent with spin–orbit coupling, with no atom moved.", "Coordinates of k are in the reciprocal axes of the conventional cell.", "The remaining notes are on the crystal's structure and ground state.", "The gap in r²SCAN is typically 20 to 30% too narrow, by our tests."], "structure": {"cell": {"a": 10.443, "b": 6.607, "c": 7.419, "beta": 104.62}, "sites": [["Rb", "2a", 0, 0, 0], ["Rb", "2b", 0, 0.9984, 0.5], ["Rb", "4c", 0.1773, 0.4818, 0.7086], ["As", "4c", 0.1293, 0.4981, 0.1993], ["O", "2a", 0, 0.4252, 0], ["O", "4c", 0.0747, 0.7028, 0.2897], ["O", "4c", 0.133, 0.2916, 0.3317], ["O", "4c", 0.2332, 0.041, 0.8699]], "relaxed_in": "r²SCAN", "starting_structure": "a guess, made by putting other elements into another crystal's structure, and relaxing or resizing it with learned potentials"}, "values": {"r²SCAN_gap_without_the_coupling_eV": 4.31, "r²SCAN_gap_with_the_coupling_eV": 4.31, "valence_top_at": "zone-boundary point k = (0, 0, 0.5)", "conduction_bottom_at": "Γ", "valence_spin_splitting_meV": 0, "valence_spin_splitting_coefficient_α_eV_Å": "under 0.05", "conduction_spin_splitting_meV": 0, "conduction_spin_splitting_coefficient_α_eV_Å": "under 0.05"}, "ground_state": {"method": "r²SCAN", "program": "dft", "energy_above_hull_meV_per_atom": 0, "magnetic_order": "none"}, "notes_on_the_results": {"notes": ["Without the coupling, neither edge is a threefold level that lies clear of the other bands, so no split-off energy is given.", "Spins at the valence edge: the band's two branches lie within 1 meV of each other. Near the zone-boundary point k = (0, 0, 0.5) they have no splitting that is linear in k, or one with a coefficient under 0.05 eV Å. The fit gives about 0.008, which is too small to be resolved here.", "Spins at the conduction edge: the band's two branches lie within 1 meV of each other. Near Γ they have no splitting that is linear in k, or one with a coefficient under 0.05 eV Å.", "The remaining notes are on the crystal's structure and ground state.", "The crystal's relaxation began in space group P1 with 13 atoms in the primitive cell, and ended within 0.03 Å of the higher symmetry of space group C2."]}, "run_times": {"this_property": ["r²SCAN+SOC single point with band energies (13 atoms, 48 k-points, with a search for the band edges over many further k-points): 64 s on 16 vCPUs (Intel Xeon)."]}}